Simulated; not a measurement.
{"formula": "Sr2Pd9Al16", "space_group": "Immm", "property": "optical response and colour of a metal", "method": {"name": "r²SCAN", "program": "dft", "known_error": "In our tests on 21 metals, its reflectance near 633 nm missed the measured one by 4 percentage points in the median, but by 19 to 28 in copper, TiN and AuAl₂, and in an earlier test by 38 in VN."}, "notes": ["The spectrum is that of independent particles, without local fields or spin–orbit coupling. The free electrons' damping isn't calculated, but taken as 0.1 eV. The transitions between bands are smeared by 0.1 eV, and their lifetimes, which would smooth peaks and dips, are left out.", "A reflectance is a flat surface's at normal incidence, and the colour is that of its mirror reflection in daylight. They and ε are means over polarisations. The film is free-standing and has that mean ε, and the sunlight is AM1.5G. The sphere is far smaller than the wavelength, and a value for a range is a mean over photon energy.", "The lowest plasmon is taken as the first energy at which ε₁ rises through zero with an ε₂ under 2, or under 5 if that zero is sharp. The strongest peak of energy loss can lie far higher. Over 8 eV ε₁ often grazes zero, so the plasmon can be many eV wide, and another zero could have counted. Its energy hasn't been tested against measurement."], "structure": {"cell": {"a": 4.207, "b": 11.772, "c": 18.516}, "sites": [["Sr", "4i", 0, 0, 0.2304], ["Pd", "2a", 0, 0, 0], ["Pd", "4h", 0, 0.2647, 0.5], ["Pd", "4j", 0.5, 0, 0.3796], ["Pd", "8l", 0, 0.3123, 0.3417], ["Al", "4g", 0, 0.3821, 0], ["Al", "4j", 0.5, 0, 0.0833], ["Al", "8l", 0, 0.1197, 0.3959], ["Al", "8l", 0, 0.1722, 0.0804], ["Al", "8l", 0, 0.3029, 0.204]], "relaxed_in": "r²SCAN", "starting_structure": "a guess, made by putting other elements into another crystal's structure, and relaxing or resizing it with learned potentials"}, "values": {"unscreened_plasma_energy_of_free_electrons_eV": 4.37, "least_unscreened_plasma_energy_over_polarisations_eV": 2.46, "polarisation_of_plasmon_and_onset": "along a", "lowest_plasmon_eV": 15.59, "interband_onset_eV": null, "reflectance_percent": {"450 nm": 48, "550 nm": 52, "633 nm": 64, "650 nm": 66}, "permittivity_at_633_nm": {"ε1": -8.8, "ε2": 12}, "interband_ε2": {"0.5 eV": 77, "0.75 eV": 55, "1 eV": 38, "1.25 eV": 29, "1.5 eV": 23, "2 eV": 12, "3 eV": 12, "5 eV": 5.8}, "plasmonic_quality_−ε1/ε2_at_633_nm": 0.7, "colour_CIELAB": {"L*": 78, "a*": 6, "b*": 6, "C*": 8}, "sunlight_absorbed_by_an_opaque_piece_percent": 35, "daylight_through_a_10_nm_film_percent": 35, "width_of_hyperbolic_range_eV": 0.0, "absorption_of_a_small_sphere_in_water_um2_per_um3": {"400 to 700 nm": 21, "700 to 1350 nm": 4.2}, "mean_interband_ε2_from_800_to_2500_nm": 41}, "ground_state": {"method": "r²SCAN", "program": "dft", "energy_above_hull_meV_per_atom": 3, "magnetic_order": "none"}, "notes_on_the_results": {"notes": ["The free electrons' plasma energy is 4.37 eV (6.2 along a, 3.6 along b and 2.5 along c). The plasmon is given for light polarised along a, where the crystal conducts best. That polarisation's ε₁ first rises through zero at 2.36 eV, but with an ε₂ of 9.8 that is too damped to count as a plasmon. The lowest zero that is sharp, or has little loss, is the plasmon at 15.59 eV.", "For light polarised along a, the ε₂ of the transitions between bands is already over 1 at 0.3 eV, the lowest energy that is looked at, so no onset is given. A clear window, in which it stays under 1 just above the plasmon, is looked for only where the plasmon lies under 5 eV.", "At 633 nm, by axis, ε is −7.2 + 7.5i along a, −14 + 14i along b and −5.6 + 15i along c. Depending on the polarisation, it reflects 63% along a, 71% along b and 58% along c, a contrast of 13 points.", "The absorption of a small sphere of it in water has no strong, clear peak between 0.5 and 5 eV, but rises to 91 μm² per μm³ by 5 eV. The sphere's plasmon needs ε₁ near −3.5 and a small ε₂.", "From 2.36 eV to 2.92 eV, ε₁ is negative for one polarisation and positive for another, and that is the widest of several such stretches. But to count as hyperbolic it has to be larger in size than ε₂ in both, and no such range is 0.05 eV wide. Within that stretch it comes nearest at 2.68 eV, where ε is 0.85 + 11i along a, −4.2 + 10i along b and −0.85 + 13i along c."]}, "run_times": {"this_property": ["r²SCAN single point with independent-particle optics (27 atoms, 144 k-points, 309 bands, k·p interpolation between the k-points): 99 s on 16 vCPUs (AMD EPYC)."]}}